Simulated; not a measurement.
{"formula": "AgCuHgGeS4", "space_group": "I-4", "property": "effective masses", "method": {"name": "r²SCAN without spin–orbit coupling or phonons, as the bare bands' conductivity masses, averaged over each edge's carriers at 300 K", "program": "The DFT code and BoltzTraP2 26.3.1"}, "notes": ["A carrier's mass is the harmonic mean over directions.", "The distance to the next band is the least at one k-point, among the states within 0.1 eV of the edge.", "A density-of-states mass gives the effective density of states at 300 K, and can lie under the conductivity mass where a band isn't parabolic.", "Spin–orbit coupling splits a degenerate valence top, and can make the holes' density-of-states mass lighter.", "The remaining notes are on the crystal's structure and ground state.", "The ground state's two gaps alone don't show whether spin–orbit coupling has inverted the bands.", "r²SCAN puts Cu's and Ag's filled d levels too high, so such a compound's gap is typically 0.6 to 1.1 eV too narrow, and can close."], "caution": "Some of these results are doubtful; see the notes after them.", "structure": {"cell": {"a": 5.632, "c": 10.805}, "sites": [["Ag", "2a", 0, 0, 0], ["Cu", "2b", 0, 0, 0.5], ["Hg", "2c", 0, 0.5, 0.25], ["Ge", "2d", 0, 0.5, 0.75], ["S", "8g", 0.2051, 0.2579, 0.6237]], "relaxed_in": "r²SCAN", "starting_structure": "a calculated one from the Open Quantum Materials Database"}, "values": {"electron_mass_mₑ": 0.1, "electron_masses_by_direction_mₑ": {"in the ab plane": 0.094, "along c": 0.11}, "electron_density_of_states_mass_mₑ": 0.086, "effective_density_of_conduction_states_at_300_K_per_cm3": 6.4e+17, "conduction_bottom_at": "Γ", "distance_to_the_next_conduction_band_eV": 2.19, "hole_mass_mₑ": 0.87, "hole_masses_by_direction_mₑ": {"in the ab plane": 0.9, "along c": 0.81}, "hole_density_of_states_mass_mₑ": 1.7, "effective_density_of_valence_states_at_300_K_per_cm3": 5.5e+19, "valence_top_at": "Γ", "distance_to_the_next_valence_band_eV": 0.0}, "ground_state": {"method": "r²SCAN", "program": "dft", "energy_above_hull_meV_per_atom": 6, "magnetic_order": "none"}, "notes_on_the_results": {"notes": ["Two bands meet at the valence top.", "The gap of these bands, 0.27 eV, is well under HSE06's with spin–orbit coupling, 1.03, so a light band's mass is probably too light."], "on_the_method": {"known_error": "These bands' gap is far from HSE06's, which our tests don't cover, and a light band's mass can then be off by a factor of two or more."}}, "run_times": {"this_property": ["r²SCAN single point with band energies (8 atoms, 128 k-points, bands at 49 k-points): 11 s on 4 vCPUs (AMD EPYC).", "r²SCAN single point with band energies, 5 runs (8 atoms, 128 k-points): from 15 s (bands at 267 k-points) to 21 s (bands at 320 k-points) on 16 vCPUs (AMD EPYC), summing to 85 s.", "BoltzTraP2, band interpolation and Boltzmann transport (8 atoms, 4 bands, 829 irreducible k-points): 33 s on 4 vCPUs (AMD EPYC).", "Together these used 26 vCPU-minutes."]}}